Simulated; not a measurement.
{"material": "amorphous Al₀.₇La₀.₃O₁.₅ on Si", "family": "amorphous insulators on silicon, germanium and other cubic channels", "design": {"channel": "Si", "host": "Al", "guest": "La", "share": 0.3, "nitrogen": 0}, "what": "one periodic stack of amorphous Al₀.₇La₀.₃O₁.₅ and Si(001), with two interfaces", "formula": "Al35La15O91Si88", "method": "A stack is periodic, with two abrupt interfaces on Si(001), and has no native oxide, interlayer, hydrogen or fixed charge. The insulator has just enough extra anions to take the electrons of the faces' cut bonds. The insulator was melted and quenched between the faces by the learned potential PET-MAD, with every mass set to 25 u, under restraints that keep the channel whole, its back bonds free of anions, the anions apart and the film unpolarised. Then r²SCAN relaxed it for up to about eight steps at one k-point, with the channel's inner planes held, and lined up the two sides by the potentials at their atoms. The insulator's edges are medians over 6 cells of the glass alone, which PET-MAD quenched and r²SCAN relaxed. They are from PBE0 with 1/ε∞ of exact exchange, in one snapshot of PET-MAD's zero-point and 300 K vibrations. The channel's edges are HSE06's at r²SCAN's lattice, with the valence edge raised as spin–orbit coupling raises r²SCAN's. The code is our DFT code, but for the channel's lattice and spin–orbit shift and the glass's ε∞, which are VASP's.", "check_against_measurements": {"summary": "This method failed its check, against internal photoemission from one group on 12 channels and photoemission from seven groups on silicon. Between channels, a change in the insulator's conduction edge over the channel's valence edge was 0.68 eV off (root mean square), where 0.5 was allowed and predicting no change gives 0.70. A change of insulator was 0.69 eV off for electrons, against 0.64, and 0.87 for holes, against 0.92. Without silica, both were about twice as far off as predicting no change. Against internal photoemission, the conduction edges of insulators other than silica lay 0.5 eV too low on silicon, on average, and 0.5 eV too high on germanium. Barriers for holes were 0.7 eV too high on average, and Al₂O₃'s and HfO₂'s on silicon 0.9 to 2.3 eV too high. Nine of the alloy channels weren't compared, SiGe among them. The channel's gap, which the barrier for electrons subtracts, is unchecked, as are the density, the permittivity and the bonds.", "properties": {}}, "caveats": ["The potential feels no long-range field, and it sets where the ions near the interface end up, and so the interface's dipole. Melting eight pairs again in r²SCAN moved their mean barriers by up to 0.7 eV, and the standard errors leave that out.", "A stack has a gap if r²SCAN gives it over 0.3 eV at its one k-point. The others are averaged in, and the mean is unsound if they are the majority.", "By our own rule, a cell is partly crystallised if its cations' strongest Bragg peak is over half a perfect crystal's. Glassy ones have 0.15 to 0.4 of it, and some lie between.", "The hybrid's gaps of these glasses can miss those of real films by about 2 eV either way. Silica's is 9.9 eV against a measured 8.9 (Afanas'ev and Stesmans, 2000)."], "why_null": "On silicon, melts by this potential put the conduction edges of Al₂O₃, AlN and ZrO₂ 0.9 to 1.7 eV below those from internal photoemission, so such melts' barriers are left null where the cations are mostly Al or mostly Zr.", "against_photoemission": "This very pair wasn't compared. In the check's AlLaO₃ on Si, the insulator's conduction edge over the channel's valence edge is within 0.1 eV of one group's measured value, and the barrier for holes is 0.36 eV above what follows from that group's gap of the insulator. This design may miss by another amount.", "this_stack": {"electron_barrier_ev": null, "hole_barrier_ev": null, "r2scan_gap_at_one_k_point_ev": 1.248}, "mean_of_all_stacks": {"electron_barrier_ev": null, "hole_barrier_ev": null, "percent_with_a_gap": 100.0}, "partly_crystallised": false, "strongest_bragg_peak_of_the_cations": 0.192, "mean_atom_of_the_channel_faces": {"bonds_to_insulator_anions": 2.0, "bonds_to_insulator_cations": 0.0, "bonds_along_the_face": 0.0, "share_with_under_four_bonds": 0.0}, "largest_force_left_ev_angstrom": 0.105, "quench_ps": 13.8, "structure_from_learned_potential": {"lattice_angstrom": [[10.88, 0.0, 0.0], [0.0, 10.88, 0.0], [0.0, 0.0, 32.434]], "sites_fractional": [["Si", 0.9931, 0.9683, 0.4162], ["Si", 0.2862, 0.2809, 0.4153], ["Si", 0.0224, 0.5182, 0.4203], ["Si", 0.2301, 0.7202, 0.4139], ["Si", 0.5231, 0.0322, 0.423], ["Si", 0.7335, 0.2394, 0.4235], ["Si", 0.4965, 0.4788, 0.4216], ["Si", 0.7779, 0.7758, 0.4183], ["Si", 0.1308, 0.38, 0.3773], ["Si", 0.3848, 0.1288, 0.3766], ["Si", 0.1274, 0.8654, 0.3728], ["Si", 0.3833, 0.6171, 0.3778], ["Si", 0.6312, 0.3737, 0.3778], ["Si", 0.8822, 0.1287, 0.382], ["Si", 0.6254, 0.8812, 0.3806], ["Si", 0.8795, 0.626, 0.3781], ["Si", 0.0026, 0.2511, 0.3372], ["Si", 0.2532, 0.0023, 0.3359], ["Si", 0.998, 0.7462, 0.3331], ["Si", 0.2543, 0.5012, 0.3345], ["Si", 0.5049, 0.2535, 0.3344], ["Si", 0.7526, 0.0051, 0.3375], ["Si", 0.5031, 0.7526, 0.3374], ["Si", 0.7527, 0.5022, 0.3364], ["Si", 0.125, 0.125, 0.2935], ["Si", 0.375, 0.375, 0.2935], ["Si", 0.125, 0.625, 0.2935], ["Si", 0.375, 0.875, 0.2935], ["Si", 0.625, 0.125, 0.2935], ["Si", 0.875, 0.375, 0.2935], ["Si", 0.625, 0.625, 0.2935], ["Si", 0.875, 0.875, 0.2935], ["Si", 0.0, 0.0, 0.2516], ["Si", 0.25, 0.25, 0.2516], ["Si", 0.0, 0.5, 0.2516], ["Si", 0.25, 0.75, 0.2516], ["Si", 0.5, 0.0, 0.2516], ["Si", 0.75, 0.25, 0.2516], ["Si", 0.5, 0.5, 0.2516], ["Si", 0.75, 0.75, 0.2516], ["Si", 0.125, 0.375, 0.2096], ["Si", 0.375, 0.125, 0.2096], ["Si", 0.125, 0.875, 0.2096], ["Si", 0.375, 0.625, 0.2096], ["Si", 0.625, 0.375, 0.2096], ["Si", 0.875, 0.125, 0.2096], ["Si", 0.625, 0.875, 0.2096], ["Si", 0.875, 0.625, 0.2096], ["Si", 0.0, 0.25, 0.1677], ["Si", 0.25, 0.0, 0.1677], ["Si", 0.0, 0.75, 0.1677], ["Si", 0.25, 0.5, 0.1677], ["Si", 0.5, 0.25, 0.1677], ["Si", 0.75, 0.0, 0.1677], ["Si", 0.5, 0.75, 0.1677], ["Si", 0.75, 0.5, 0.1677], ["Si", 0.125, 0.125, 0.1258], ["Si", 0.375, 0.375, 0.1258], ["Si", 0.125, 0.625, 0.1258], ["Si", 0.375, 0.875, 0.1258], ["Si", 0.625, 0.125, 0.1258], ["Si", 0.875, 0.375, 0.1258], ["Si", 0.625, 0.625, 0.1258], ["Si", 0.875, 0.875, 0.1258], ["Si", 0.9985, 0.0023, 0.0835], ["Si", 0.2448, 0.256, 0.0852], ["Si", 0.9944, 0.5047, 0.0811], ["Si", 0.2474, 0.7523, 0.0831], ["Si", 0.4977, 0.0006, 0.0836], ["Si", 0.7484, 0.2532, 0.0824], ["Si", 0.5018, 0.4981, 0.0851], ["Si", 0.7486, 0.7486, 0.0811], ["Si", 0.1213, 0.3771, 0.041], ["Si", 0.3686, 0.1297, 0.0452], ["Si", 0.1234, 0.8782, 0.0406], ["Si", 0.377, 0.6229, 0.0446], ["Si", 0.6218, 0.3782, 0.0401], ["Si", 0.8757, 0.1308, 0.0407], ["Si", 0.6157, 0.8749, 0.0399], ["Si", 0.8712, 0.6232, 0.0345], ["Si", 0.0201, 0.236, 0.9972], ["Si", 0.228, 0.0308, 0.0022], ["Si", 0.9807, 0.7791, 0.9959], ["Si", 0.2739, 0.4799, 0.0033], ["Si", 0.4751, 0.2644, 0.0022], ["Si", 0.7661, 0.9827, 0.0028], ["Si", 0.5049, 0.7291, 0.9986], ["Si", 0.7127, 0.5208, 0.9932], ["Al", 0.5646, 0.7571, 0.5686], ["O", 0.0079, 0.2064, 0.493], ["O", 0.3933, 0.1538, 0.8873], ["O", 0.4803, 0.8925, 0.5744], ["O", 0.2052, 0.0891, 0.821], ["O", 0.516, 0.2064, 0.9587], ["O", 0.9417, 0.087, 0.8149], ["O", 0.0242, 0.7679, 0.9483], ["Al", 0.8258, 0.7313, 0.7599], ["O", 0.8461, 0.3728, 0.876], ["Al", 0.5454, 0.8934, 0.8272], ["La", 0.9757, 0.2175, 0.622], ["O", 0.0733, 0.2521, 0.8688], ["La", 0.3417, 0.9252, 0.9004], ["O", 0.9835, 0.633, 0.5745], ["Al", 0.3265, 0.6183, 0.786], ["O", 0.0527, 0.412, 0.6221], ["O", 0.1222, 0.0915, 0.6638], ["O", 0.5467, 0.0176, 0.725], ["O", 0.4821, 0.1889, 0.7954], ["O", 0.8505, 0.8834, 0.8845], ["O", 0.7823, 0.6967, 0.8116], ["La", 0.3749, 0.2932, 0.6509], ["La", 0.2608, 0.6705, 0.6824], ["O", 0.2991, 0.9859, 0.9622], ["Al", 0.1514, 0.6566, 0.8576], ["O", 0.172, 0.2941, 0.7107], ["La", 0.3804, 0.2798, 0.5209], ["O", 0.5287, 0.8383, 0.7758], ["O", 0.1261, 0.6231, 0.4309], ["Al", 0.0085, 0.8419, 0.9016], ["O", 0.86, 0.2845, 0.6758], ["Al", 0.7352, 0.391, 0.5147], ["O", 0.613, 0.6321, 0.9845], ["O", 0.0723, 0.0294, 0.7433], ["O", 0.2388, 0.2274, 0.4596], ["O", 0.8729, 0.3401, 0.5394], ["O", 0.8794, 0.881, 0.4328], ["O", 0.3573, 0.7167, 0.7439], ["O", 0.3764, 0.5071, 0.652], ["Al", 0.1375, 0.1228, 0.4808], ["O", 0.5225, 0.7877, 0.8667], ["O", 0.3082, 0.0932, 0.7344], ["O", 0.2364, 0.7309, 0.8966], ["O", 0.7917, 0.5465, 0.6251], ["O", 0.0041, 0.7308, 0.8591], ["O", 0.5313, 0.7264, 0.5166], ["O", 0.1229, 0.413, 0.5351], ["Al", 0.7697, 0.0101, 0.9077], ["O", 0.4558, 0.0117, 0.4666], ["Al", 0.5447, 0.1692, 0.908], ["Al", 0.1902, 0.9522, 0.6486], ["O", 0.735, 0.4572, 0.9492], ["O", 0.7285, 0.7157, 0.4599], ["O", 0.9805, 0.2955, 0.9536], ["Al", 0.9299, 0.013, 0.7671], ["O", 0.7194, 0.7507, 0.5803], ["O", 0.666, 0.5427, 0.864], ["Al", 0.0015, 0.3642, 0.5047], ["O", 0.8662, 0.131, 0.8929], ["La", 0.7361, 0.1729, 0.8291], ["Al", 0.872, 0.8094, 0.8351], ["Al", 0.1481, 0.3621, 0.8336], ["O", 0.0973, 0.9666, 0.8843], ["O", 0.4281, 0.5562, 0.9002], ["La", 0.3292, 0.3683, 0.9063], ["Al", 0.9415, 0.2697, 0.9029], ["Al", 0.4301, 0.0211, 0.5992], ["O", 0.7099, 0.7993, 0.7311], ["O", 0.2125, 0.6084, 0.5908], ["O", 0.4858, 0.6371, 0.5946], ["O", 0.5102, 0.7787, 0.6831], ["O", 0.077, 0.9981, 0.4563], ["Al", 0.4573, 0.9314, 0.6857], ["Al", 0.7033, 0.4248, 0.8979], ["La", 0.86, 0.4938, 0.813], ["Al", 0.533, 0.7266, 0.7364], ["O", 0.3026, 0.3134, 0.8356], ["O", 0.5629, 0.5134, 0.4654], ["Al", 0.6376, 0.6332, 0.4922], ["O", 0.5041, 0.2648, 0.7131], ["O", 0.1562, 0.8457, 0.5494], ["Al", 0.6658, 0.939, 0.7564], ["Al", 0.1639, 0.4229, 0.7434], ["O", 0.3568, 0.3905, 0.5789], ["Al", 0.357, 0.152, 0.8323], ["O", 0.4213, 0.7574, 0.9572], ["O", 0.4055, 0.9802, 0.8283], ["O", 0.3925, 0.374, 0.4366], ["O", 0.3698, 0.3687, 0.9861], ["O", 0.6878, 0.9616, 0.8112], ["La", 0.6861, 0.1742, 0.6823], ["Al", 0.5288, 0.6263, 0.8626], ["La", 0.8413, 0.1224, 0.5271], ["O", 0.923, 0.854, 0.7823], ["Al", 0.4549, 0.1431, 0.7449], ["O", 0.4581, 0.5888, 0.8148], ["O", 0.5716, 0.5708, 0.7272], ["O", 0.07, 0.3955, 0.7876], ["O", 0.7612, 0.298, 0.4692], ["Al", 0.3604, 0.5394, 0.5976], ["O", 0.1182, 0.8121, 0.6346], ["O", 0.1182, 0.542, 0.7086], ["O", 0.6, 0.3041, 0.8852], ["O", 0.723, 0.0255, 0.9579], ["O", 0.7883, 0.0505, 0.7422], ["O", 0.7505, 0.1611, 0.5933], ["La", 0.9271, 0.4909, 0.681], ["Al", 0.8121, 0.6205, 0.5766], ["La", 0.3614, 0.8697, 0.5069], ["O", 0.5806, 0.32, 0.6335], ["O", 0.7373, 0.5503, 0.5283], ["O", 0.2439, 0.5388, 0.9575], ["O", 0.8698, 0.8789, 0.9928], ["O", 0.0062, 0.0655, 0.5687], ["O", 0.6376, 0.1266, 0.4348], ["O", 0.2333, 0.0821, 0.5228], ["Al", 0.1521, 0.0025, 0.5614], ["O", 0.7273, 0.3513, 0.7887], ["Al", 0.1089, 0.7401, 0.586], ["O", 0.3056, 0.4758, 0.7615], ["La", 0.6001, 0.5803, 0.6556], ["La", 0.5239, 0.4135, 0.7778], ["Al", 0.0893, 0.4975, 0.5786], ["La", 0.2494, 0.9143, 0.7787], ["Al", 0.3308, 0.6494, 0.9308], ["O", 0.8758, 0.5908, 0.7422], ["O", 0.6265, 0.0488, 0.8847], ["O", 0.1247, 0.1316, 0.9864], ["Al", 0.067, 0.0926, 0.8504], ["O", 0.2638, 0.0119, 0.6028], ["O", 0.2983, 0.7801, 0.4522], ["O", 0.9731, 0.4575, 0.4624], ["O", 0.4849, 0.0463, 0.649], ["Al", 0.16, 0.1355, 0.7157], ["O", 0.1563, 0.4967, 0.8639], ["O", 0.4687, 0.161, 0.5763], ["O", 0.2136, 0.7056, 0.8103], ["O", 0.6107, 0.3134, 0.5371], ["Al", 0.6113, 0.2441, 0.5863], ["O", 0.2967, 0.8991, 0.6847]]}, "structure_after_r2scan": {"lattice_angstrom": [[10.88, 0.0, 0.0], [0.0, 10.88, 0.0], [0.0, 0.0, 32.434]], "sites_fractional": [["Si", 0.9915, 0.9671, 0.4158], ["Si", 0.2828, 0.2819, 0.4154], ["Si", 0.0196, 0.5181, 0.4197], ["Si", 0.2277, 0.717, 0.4142], ["Si", 0.5216, 0.032, 0.4225], ["Si", 0.7297, 0.2383, 0.422], ["Si", 0.4943, 0.4773, 0.4213], ["Si", 0.7763, 0.7761, 0.4188], ["Si", 0.1288, 0.3804, 0.3773], ["Si", 0.3814, 0.1289, 0.3773], ["Si", 0.1271, 0.8645, 0.3733], ["Si", 0.3824, 0.6174, 0.3781], ["Si", 0.6284, 0.3734, 0.3772], ["Si", 0.8819, 0.1291, 0.3822], ["Si", 0.6241, 0.8802, 0.3808], ["Si", 0.8765, 0.626, 0.3785], ["Si", 0.002, 0.2506, 0.3368], ["Si", 0.252, 0.0013, 0.3358], ["Si", 0.9972, 0.7455, 0.3333], ["Si", 0.2541, 0.5009, 0.3345], ["Si", 0.5024, 0.2518, 0.3342], ["Si", 0.7519, 0.0046, 0.3375], ["Si", 0.5025, 0.7519, 0.3371], ["Si", 0.7518, 0.5019, 0.336], ["Si", 0.125, 0.125, 0.2935], ["Si", 0.375, 0.375, 0.2935], ["Si", 0.125, 0.625, 0.2935], ["Si", 0.375, 0.875, 0.2935], ["Si", 0.625, 0.125, 0.2935], ["Si", 0.875, 0.375, 0.2935], ["Si", 0.625, 0.625, 0.2935], ["Si", 0.875, 0.875, 0.2935], ["Si", 0.0, 0.0, 0.2516], ["Si", 0.25, 0.25, 0.2516], ["Si", 0.0, 0.5, 0.2516], ["Si", 0.25, 0.75, 0.2516], ["Si", 0.5, 0.0, 0.2516], ["Si", 0.75, 0.25, 0.2516], ["Si", 0.5, 0.5, 0.2516], ["Si", 0.75, 0.75, 0.2516], ["Si", 0.125, 0.375, 0.2096], ["Si", 0.375, 0.125, 0.2096], ["Si", 0.125, 0.875, 0.2096], ["Si", 0.375, 0.625, 0.2096], ["Si", 0.625, 0.375, 0.2096], ["Si", 0.875, 0.125, 0.2096], ["Si", 0.625, 0.875, 0.2096], ["Si", 0.875, 0.625, 0.2096], ["Si", 0.0, 0.25, 0.1677], ["Si", 0.25, 0.0, 0.1677], ["Si", 0.0, 0.75, 0.1677], ["Si", 0.25, 0.5, 0.1677], ["Si", 0.5, 0.25, 0.1677], ["Si", 0.75, 0.0, 0.1677], ["Si", 0.5, 0.75, 0.1677], ["Si", 0.75, 0.5, 0.1677], ["Si", 0.125, 0.125, 0.1258], ["Si", 0.375, 0.375, 0.1258], ["Si", 0.125, 0.625, 0.1258], ["Si", 0.375, 0.875, 0.1258], ["Si", 0.625, 0.125, 0.1258], ["Si", 0.875, 0.375, 0.1258], ["Si", 0.625, 0.625, 0.1258], ["Si", 0.875, 0.875, 0.1258], ["Si", 0.9982, 0.0016, 0.0838], ["Si", 0.2453, 0.2553, 0.0855], ["Si", 0.9939, 0.5044, 0.0815], ["Si", 0.247, 0.7522, 0.0838], ["Si", 0.4984, 0.9993, 0.0843], ["Si", 0.7489, 0.2524, 0.083], ["Si", 0.5017, 0.4975, 0.0853], ["Si", 0.7485, 0.7474, 0.0812], ["Si", 0.1186, 0.3752, 0.0415], ["Si", 0.3688, 0.1264, 0.0463], ["Si", 0.1222, 0.8758, 0.0412], ["Si", 0.3744, 0.622, 0.0454], ["Si", 0.6216, 0.3753, 0.0407], ["Si", 0.8734, 0.1287, 0.0411], ["Si", 0.6133, 0.8722, 0.0403], ["Si", 0.8704, 0.6217, 0.0343], ["Si", 0.0193, 0.231, 0.9985], ["Si", 0.2278, 0.0276, 0.0039], ["Si", 0.9784, 0.7799, 0.997], ["Si", 0.2715, 0.4782, 0.0048], ["Si", 0.473, 0.2623, 0.004], ["Si", 0.7627, 0.9808, 0.0038], ["Si", 0.5039, 0.7243, 0.9996], ["Si", 0.7115, 0.5174, 0.9945], ["Al", 0.5446, 0.7513, 0.5697], ["O", 0.9986, 0.2064, 0.4923], ["O", 0.3913, 0.1464, 0.8884], ["O", 0.4661, 0.8895, 0.5755], ["O", 0.2006, 0.0883, 0.8191], ["O", 0.5069, 0.2078, 0.9591], ["O", 0.9354, 0.078, 0.815], ["O", 0.0252, 0.768, 0.9495], ["Al", 0.8128, 0.7232, 0.7623], ["O", 0.8426, 0.3656, 0.8775], ["Al", 0.5342, 0.8877, 0.8261], ["La", 0.9638, 0.2106, 0.6209], ["O", 0.0661, 0.2434, 0.8692], ["La", 0.3429, 0.9182, 0.9026], ["O", 0.9647, 0.6293, 0.5757], ["Al", 0.3209, 0.6088, 0.7857], ["O", 0.0373, 0.4058, 0.6232], ["O", 0.1093, 0.0867, 0.664], ["O", 0.541, 0.0172, 0.7237], ["O", 0.4704, 0.1863, 0.7951], ["O", 0.8473, 0.8772, 0.8856], ["O", 0.7766, 0.6899, 0.8146], ["La", 0.3628, 0.2891, 0.6528], ["La", 0.2427, 0.6653, 0.6817], ["O", 0.2999, 0.9824, 0.9639], ["Al", 0.1494, 0.6512, 0.8587], ["O", 0.1633, 0.2843, 0.7129], ["La", 0.3714, 0.2781, 0.5204], ["O", 0.5036, 0.8402, 0.7742], ["O", 0.1227, 0.6219, 0.4317], ["Al", 0.0076, 0.8391, 0.9023], ["O", 0.8487, 0.2724, 0.6763], ["Al", 0.7216, 0.3926, 0.5128], ["O", 0.6123, 0.6287, 0.9854], ["O", 0.0687, 0.0157, 0.7441], ["O", 0.232, 0.2304, 0.4599], ["O", 0.859, 0.34, 0.5379], ["O", 0.8784, 0.8807, 0.4331], ["O", 0.3462, 0.7034, 0.7422], ["O", 0.3601, 0.5032, 0.6524], ["Al", 0.1299, 0.1249, 0.4802], ["O", 0.5178, 0.7798, 0.8652], ["O", 0.3052, 0.0825, 0.7313], ["O", 0.2353, 0.7257, 0.8974], ["O", 0.7818, 0.5313, 0.6273], ["O", 0.003, 0.7266, 0.8601], ["O", 0.528, 0.7303, 0.5168], ["O", 0.106, 0.4112, 0.5362], ["Al", 0.7637, 0.0018, 0.9092], ["O", 0.457, 0.0117, 0.467], ["Al", 0.5427, 0.1607, 0.9097], ["Al", 0.1752, 0.9477, 0.6475], ["O", 0.7313, 0.4521, 0.9505], ["O", 0.7274, 0.7211, 0.4616], ["O", 0.9775, 0.2875, 0.9546], ["Al", 0.924, 0.0033, 0.767], ["O", 0.6905, 0.7275, 0.5901], ["O", 0.6613, 0.5329, 0.8646], ["Al", 0.9892, 0.3641, 0.5038], ["O", 0.8572, 0.1248, 0.8945], ["La", 0.7313, 0.1661, 0.8308], ["Al", 0.8705, 0.8013, 0.8367], ["Al", 0.1428, 0.3568, 0.836], ["O", 0.0956, 0.9623, 0.8833], ["O", 0.4259, 0.55, 0.8998], ["La", 0.3344, 0.3586, 0.9086], ["Al", 0.9373, 0.2608, 0.9041], ["Al", 0.4144, 0.02, 0.5987], ["O", 0.694, 0.7906, 0.7348], ["O", 0.192, 0.6027, 0.5925], ["O", 0.4577, 0.6342, 0.5932], ["O", 0.5009, 0.7838, 0.683], ["O", 0.076, 0.9971, 0.456], ["Al", 0.4395, 0.9335, 0.6861], ["Al", 0.6998, 0.4175, 0.8993], ["La", 0.8558, 0.4869, 0.8156], ["Al", 0.5221, 0.7248, 0.7353], ["O", 0.2966, 0.3075, 0.8395], ["O", 0.5622, 0.514, 0.465], ["Al", 0.6324, 0.6363, 0.4919], ["O", 0.4972, 0.2632, 0.7134], ["O", 0.1433, 0.8413, 0.549], ["Al", 0.6564, 0.938, 0.7552], ["Al", 0.1561, 0.4137, 0.7453], ["O", 0.3388, 0.3827, 0.5798], ["Al", 0.3513, 0.1476, 0.8335], ["O", 0.4207, 0.7504, 0.9576], ["O", 0.3967, 0.976, 0.8303], ["O", 0.3896, 0.3741, 0.4372], ["O", 0.3677, 0.3666, 0.9893], ["O", 0.6716, 0.9608, 0.8094], ["La", 0.6739, 0.1654, 0.679], ["Al", 0.5257, 0.6186, 0.8616], ["La", 0.8283, 0.1235, 0.5239], ["O", 0.9129, 0.8454, 0.7833], ["Al", 0.4473, 0.1403, 0.7445], ["O", 0.4573, 0.5828, 0.8131], ["O", 0.5631, 0.5689, 0.7243], ["O", 0.0629, 0.3885, 0.7899], ["O", 0.7526, 0.2996, 0.468], ["Al", 0.3388, 0.5316, 0.5981], ["O", 0.1001, 0.8096, 0.6339], ["O", 0.1075, 0.5332, 0.7109], ["O", 0.5989, 0.2949, 0.8868], ["O", 0.7138, 0.0225, 0.9591], ["O", 0.784, 0.0392, 0.7405], ["O", 0.7391, 0.1581, 0.5931], ["La", 0.9139, 0.4776, 0.684], ["Al", 0.7962, 0.6093, 0.5792], ["La", 0.355, 0.8726, 0.5057], ["O", 0.567, 0.313, 0.6327], ["O", 0.7263, 0.5508, 0.5294], ["O", 0.2437, 0.533, 0.9583], ["O", 0.8684, 0.8805, 0.992], ["O", 0.9932, 0.0618, 0.5673], ["O", 0.6377, 0.1238, 0.4348], ["O", 0.2231, 0.081, 0.5226], ["Al", 0.1392, 0.9986, 0.5599], ["O", 0.7216, 0.3447, 0.7909], ["Al", 0.0924, 0.7367, 0.5854], ["O", 0.2983, 0.4635, 0.7638], ["La", 0.587, 0.5863, 0.6524], ["La", 0.5233, 0.4097, 0.775], ["Al", 0.0698, 0.4932, 0.5797], ["La", 0.2498, 0.9059, 0.7798], ["Al", 0.3296, 0.6421, 0.9311], ["O", 0.8623, 0.5828, 0.7442], ["O", 0.6204, 0.0387, 0.8859], ["O", 0.1249, 0.1279, 0.9878], ["Al", 0.0644, 0.0868, 0.849], ["O", 0.2482, 0.0106, 0.6021], ["O", 0.2959, 0.7711, 0.4538], ["O", 0.9664, 0.4575, 0.4614], ["O", 0.4636, 0.0493, 0.6491], ["Al", 0.1519, 0.125, 0.7161], ["O", 0.1474, 0.4925, 0.8651], ["O", 0.4606, 0.1547, 0.5742], ["O", 0.2124, 0.6992, 0.8112], ["O", 0.5989, 0.3151, 0.5367], ["Al", 0.6001, 0.2413, 0.5851], ["O", 0.2816, 0.891, 0.6832]]}, "definitions": "The barrier for holes is the channel's valence edge less the insulator's, and that for electrons is the insulator's conduction edge less the channel's. By our own rule, the glass's valence edge passes over one filled level for every 20 anions, which in oxides usually puts it 0.2 to 0.7 eV under the highest, and with nitrogen can put it further. Its conduction edge passes over up to as many empty levels that are spread over fewer than ten atoms.", "run_times": ["r²SCAN and HSE06 on the channel's crystal in our DFT code (8 atoms): 26 s on 16 vCPUs (Intel Xeon).", "melt, quench and vibrations of the glass with PET-MAD, 6 runs (110 atoms): 1,191 to 2,491 s each on 4 vCPUs (AMD EPYC, Intel Xeon).", "r²SCAN relaxation of the glass in our DFT code, 6 runs (110 atoms): 117 to 290 s each on 16 vCPUs (AMD EPYC).", "levels of the glass in our DFT code, once with HSE06 and twice with dielectric-dependent PBE0, 6 runs (110 atoms): 220 to 383 s each on 16 vCPUs (AMD EPYC, Intel Xeon).", "melt and quench of the insulator on the channel with PET-MAD, 10 runs (229 atoms): 873 to 1,514 s each on 16 vCPUs (AMD EPYC, Intel Xeon).", "r²SCAN relaxation of the stack in our DFT code, 10 runs (229 atoms): 102 to 176 s each on 16 vCPUs (AMD EPYC, Intel Xeon)."]}